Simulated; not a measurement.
{"formula": "GeSe2", "space_group": "I-42d", "property": "a dopant's or impurity's charge states, levels and formation energy", "of": {"defect": "interstitial F"}, "series": ["Guests between the atoms in GeSe2 (I-42d)", "F between the atoms in different crystals"], "results": {"r²SCAN+rVV10": {"method": {"name": "r²SCAN+rVV10 supercell at one k-point, searched from several starting structures in PBEsol, corrected for its size, and set against HSE06's band edges, with the energies of the states that are stable or nearly so from a larger supercell of 96 atoms", "program": "VASP 6.6.1 for the supercells and the alignment of the band edges, and our DFT code for the host's permittivities, gap in HSE06 and competing phases, with our own scripts for the search, the relaxations and the size correction", "known_error": "As it's run here, against 10 measured levels of interstitials (all in Si or Ge), this method was 0.08 eV off on average, or 7% of the gap (18% at worst), where guessing mid-gap is 27% off. Any that it didn't find in the gap (2) count as at its edge. That passed our mark. The tests of the method as it's run here weren't blind: the calculation, and our rules for which values count, were refined after results on those cases had been seen, though nothing was fitted to them. Formation energies were checked only for 8 interstitial 3d metals in Si, and were 0.43 eV (16%) from measured ones on average, and mostly too low.", "formation_energies": "They are VASP's, all raised by 0.01 eV, which is our DFT code's difference from it on single points at a charge of −1, each with its own elements. That is because VASP's PAW files here are lighter."}, "values": {"host_band_gap_in_HSE06_eV": 2.38, "stable_charges": [1, -1], "transition_levels": [{"charges": "+1/-1", "above_valence_band_eV": 0.95, "below_conduction_band_eV": 1.42}], "formation_energy_with_fermi_level_at_valence_band_top_eV": {"+1": 0.45, "-1": 2.35}, "formation_energy_with_fermi_level_in_mid_gap_eV": 1.16, "growth_for_these_energies": {"favours_the_defect": "most", "chemical_potentials_from_elements_at_0_K_eV": {"F": -3.01}, "in_equilibrium_with": ["elemental Se", "solid GeF₄ from our own calculations"]}}, "bader_charges": {"method": "Bader's partition of r²SCAN+rVV10's density in our DFT code, on VASP's structures and spins, in units of e. They are usually much smaller than formal charges.", "by_the_cell's_charge": {"+1": {"guest": -0.75, "nearest_neighbours": [{"element": "Ge", "count": 1, "mean_charge": 1.32, "in_the_perfect_crystal": 1.01}]}, "−1": {"guest": -0.79, "nearest_neighbours": [{"element": "Ge", "count": 1, "mean_charge": 1.33, "in_the_perfect_crystal": 1.01}]}}}, "second_code": {"method": "Our DFT code repeated the stable states in r²SCAN+rVV10 as single points on VASP's structures and spins, with its own PAW files and its own energies of the elements. It then searched each for a lower electronic state, with the spin free and the atoms held. The structures, the band edges, any change in a larger supercell and any hydrogen-like estimate are taken from the first calculation, so those aren't checked.", "levels_above_valence_band": {"(+1/−1)": {"VASP_eV": 0.95, "dft_eV": 0.95, "difference_as_percent_of_the_gap": 0.2}}, "formation_energy_from_the_elements_in_mid_gap": {"VASP_eV": -1.85, "dft_eV": -1.84, "difference_as_percent": 0.4}, "search_by_charge": {"+1": "It found no state more than 0.05 eV lower.", "−1": "It found no state more than 0.05 eV lower."}}, "g0w0": {"method": "Our DFT code ran G₀W₀ from r²SCAN, without spin–orbit coupling, on the host's own cell, with a k-mesh of 4×4×4, and on the defect's closed shells, with the supercell's 48 sites and one k-point. A closed shell's quasiparticle gives the level with the atoms held, and our own code corrects that for the cell's size, taking its charge as a point. VASP's energy of the relaxation that follows is added where an electron leaves, and subtracted where one arrives. A level that takes several electrons at once is the mean of its steps. These levels weren't converged in the cell's size or checked against measurements, and a d or f level can depend strongly on the functional from which G₀W₀ starts.", "host's_gap_eV": 2.69, "levels": {"(+1/−1)": {"r²SCAN+rVV10's_level_as_percent_of_HSE06's_gap": 40, "G₀W₀'s_level_above_its_valence_band_eV": 1.09, "as_percent_of_its_gap": 41, "steps": [{"from_charge": 1, "to_charge": 0, "G₀W₀'s_level_with_the_atoms_held_eV": 2.15, "r²SCAN+rVV10's_relaxation_energy_in_the_first_supercell_eV": 0.9, "change_in_a_larger_supercell_eV": 0.3}, {"from_charge": -1, "to_charge": 0, "G₀W₀'s_level_with_the_atoms_held_eV": 0.38, "r²SCAN+rVV10's_relaxation_energy_in_the_first_supercell_eV": 0.26, "change_in_a_larger_supercell_eV": 0.01}]}}}}, "HSE06": {"method": {"name": "HSE06 supercell at one k-point, with the atoms relaxed from where r²SCAN+rVV10 left them after a search in PBEsol, and corrected for its size, with r²SCAN+rVV10's changes of energy in a larger supercell of 96 atoms", "program": "Our DFT code, after the semilocal runs in VASP 6.6.1, with our own scripts for the search, the relaxations and the size correction", "known_error": "As it's run here, against 9 measured levels of interstitials (all in Si or Ge), this method was 0.13 eV off on average, or 12% of the gap (28% at worst), where guessing mid-gap is 26% off. Any that it didn't find in the gap (2) count as at its edge. That missed our pass mark, since it lacked over a fifth of the levels. It gave no value for 1 more. The tests of the method as it's run here weren't blind: the calculation, and our rules for which values count, were refined after results on those cases had been seen, though nothing was fitted to them."}, "values": {"host_band_gap_eV": 2.44, "stable_charges": [1, -1], "transition_levels": [{"charges": "+1/-1", "above_valence_band_eV": 1.07, "below_conduction_band_eV": 1.37}]}}, "DD-RSH-CAM": {"method": {"name": "DD-RSH-CAM supercell at one k-point, with the atoms relaxed from where r²SCAN+rVV10 left them after a search in PBEsol, and corrected for its size, with r²SCAN+rVV10's changes of energy in a larger supercell of 96 atoms", "program": "Our DFT code, after the semilocal runs in VASP 6.6.1, with our own scripts for the search, the relaxations and the size correction", "known_error": "As it's run here, against 9 measured levels of interstitials (all in Si or Ge), this method was 0.23 eV off on average, or 20% of the gap (54% at worst), and mostly too high, where guessing mid-gap is 26% off. Any that it didn't find in the gap (2) count as at its edge. That missed our pass mark, since it lacked over a fifth of the levels. It gave no value for 1 more. The tests of the method as it's run here weren't blind: the calculation, and our rules for which values count, were refined after results on those cases had been seen, though nothing was fitted to them."}, "values": {"host_band_gap_eV": 2.85, "stable_charges": [1, -1], "transition_levels": [{"charges": "+1/-1", "above_valence_band_eV": 1.27, "below_conduction_band_eV": 1.58}]}}}, "formation_energy_from_the_elements_in_mid_gap": {"about": "The guest comes from its element at 0 K, and any atom that it replaces returns to its own, so no compound limits their chemical potentials. The Fermi level is in the middle of HSE06's gap, and each method has its own lowest charge there. The elements have r²SCAN's structures and magnetic orders in each method, but for weak moments and moves worth under 0.05 eV, and any change that r²SCAN found in a larger supercell is added in each. Unless it's noted otherwise, the r²SCAN and rev-vdW-DF2 values are VASP's, shifted by our DFT code's difference from it on single points in r²SCAN. The HSE06 value comes from the same code and supercells as its levels, with no dispersion forces. The rev-vdW-DF2 value comes from single points in VASP on r²SCAN's structures and spins, at each charge within 0.5 eV of the lowest in r²SCAN. HSE06's and rev-vdW-DF2's formation energies haven't been checked against measurements.", "r²SCAN+rVV10": {"program": "VASP, shifted towards our DFT code", "charge": -1, "energy_eV": -1.84}, "HSE06": {"program": "our DFT code", "charge": -1, "energy_eV": -1.5, "by_charge_with_fermi_level_at_valence_band_top_eV": {"+1": -2.42, "−1": -0.27}}, "rev-vdW-DF2": {"program": "VASP, shifted towards our DFT code", "charge": -1, "energy_eV": -1.68}, "agreement": {"on_the_sign": "they agree", "spread_eV": 0.34, "spread_as_percent_of_the_mean_size": 20}}, "explaining_quantities": {"about": "These are for the first supercell, and the charges that came out stable, except those whose energy is only an estimate. Each functional relaxes from the last one's structure, and stops once it's predicted to gain under 8 meV more (16 in r²SCAN, after its first step), so distances may be a few hundredths of an Å off its own minimum, or still the last one's. One k-point can split bonds that should be equal, by as much as 6% for a soft centre in a narrow gap, and so a splitting of that size doesn't show a real distortion. A guest's move off its site may be false too. Orbitals are Kohn–Sham ones at the supercell's one k-point, which misses the band edges, and count from that functional's own valence-band top with no correction for the cell's charge, so they aren't transition levels. The nearest atoms needn't all be bonded.", "host_band_edges_on_r²SCAN+rVV10's_structure_with_the_mean_potentials_aligned": {"r²SCAN+rVV10": {"valence_band_top_eV": 0.0, "conduction_band_bottom_eV": 1.8}, "HSE06": {"valence_band_top_eV": -0.28, "conduction_band_bottom_eV": 2.09}}, "host_static_permittivity_in_r²SCAN_principal_values": [9.4, 9.4, 10.5], "r²SCAN+rVV10": {"moments_and_shares": "within VASP's atomic spheres", "by_charge": {"+1": {"nearest_atoms_Å": {"Ge": [1.84, 2.81], "Se": [2.33, 2.84]}, "largest_move_of_a_host_atom_Å": 1.31, "the_cell's_moment_μB": 0, "highest_filled_orbital": {"eV": -0.15, "percent_on_the_guest": 0}, "lowest_empty_orbital": {"eV": 1.61, "percent_on_the_guest": 1}}, "-1": {"nearest_atoms_Å": {"Ge": [1.87, 2.68], "Se": [2.8, 2.84]}, "largest_move_of_a_host_atom_Å": 0.57, "the_cell's_moment_μB": 0, "highest_filled_orbital": {"eV": 0.07, "percent_on_the_guest": 2}, "lowest_empty_orbital": {"eV": 2.09, "percent_on_the_guest": 0}}}}, "HSE06": {"moments_and_shares": "Hirshfeld's and Voronoi's, in our DFT code", "by_charge": {"+1": {"nearest_atoms_Å": {"Ge": [1.79, 2.85], "Se": [2.35, 2.84]}, "largest_move_of_a_host_atom_Å": 1.32, "the_cell's_moment_μB": 0, "highest_filled_orbital": {"eV": -0.19, "percent_on_the_guest": 0}, "lowest_empty_orbital": {"eV": 2.28, "percent_on_the_guest": 2}}, "-1": {"nearest_atoms_Å": {"Ge": [1.85, 2.69], "Se": [2.83, 2.85]}, "largest_move_of_a_host_atom_Å": 0.57, "the_cell's_moment_μB": 0, "highest_filled_orbital": {"eV": 0.02, "percent_on_the_guest": 1}, "lowest_empty_orbital": {"eV": 2.77, "percent_on_the_guest": 0}}}}, "DD-RSH-CAM": {"moments_and_shares": "Hirshfeld's and Voronoi's, in our DFT code", "by_charge": {"+1": {"nearest_atoms_Å": {"Ge": [1.74, 2.85], "Se": [2.34, 2.84]}, "largest_move_of_a_host_atom_Å": 1.3, "the_cell's_moment_μB": 0, "highest_filled_orbital": {"eV": -0.17, "percent_on_the_guest": 0}, "lowest_empty_orbital": {"eV": 2.69, "percent_on_the_guest": 2}}, "-1": {"nearest_atoms_Å": {"Ge": [1.82, 2.68], "Se": [2.84, 2.85]}, "the_cell's_moment_μB": 0, "highest_filled_orbital": {"eV": 0.05, "percent_on_the_guest": 1}, "lowest_empty_orbital": {"eV": 3.19, "percent_on_the_guest": 0}}}}}, "structure": {"host": {"relaxed_in": "r²SCAN+rVV10", "relaxed_by": "our DFT code", "cell": {"a": 5.793, "c": 9.642}, "sites": [["Ge", "4a", 0, 0, 0], ["Se", "8d", 0.2477, 0.25, 0.125]], "starting_structure": "a calculated one from the Materials Project"}, "defect_in_r²SCAN+rVV10": {"supercell_vectors_Å": [[-11.586, 0.0, 0.0], [0.0, -11.586, 0.0], [-5.793, -5.793, 9.642]], "the_16_nearest_atoms_from_the_guest_by_charge_Å": {"+1": [["Ge", -0.91, -1.4, -0.76], ["Se", 1.7, 0.29, 1.57], ["Ge", -0.22, 1.75, 2.19], ["Se", -2.27, 0.28, -1.69], ["Se", 0.79, -2.7, -1.69], ["Se", -1.74, 2.87, 0.75], ["Se", -2.19, -2.66, 0.74], ["Se", -1.9, 0.31, 3.11], ["Se", 0.77, 3.11, -1.84], ["Ge", 2.15, -1.19, -2.93], ["Se", 3.57, 0.26, -1.71], ["Se", 0.67, -2.72, 3.1], ["Se", 0.71, 0.23, -4.15], ["Se", 3.55, -2.65, 0.77], ["Ge", -0.58, 4.52, -0.51], ["Ge", -0.72, -4.19, 1.86]], "-1": [["Ge", 1.3, 0.94, 0.96], ["Ge", 1.54, -1.69, -1.4], ["Se", -2.77, -0.31, -0.2], ["Se", 0.37, -0.33, 2.79], ["Se", 0.2, -0.33, -2.83], ["Se", 0.14, 2.86, 0.05], ["Se", 2.99, -0.29, -0.18], ["Se", 0.14, -3.16, -0.17], ["Ge", -1.28, 1.09, 3.59], ["Se", -2.68, 2.47, 2.26], ["Se", 2.99, 2.45, 2.16], ["Ge", -1.31, -1.77, -3.89], ["Ge", -4.2, 1.09, 1.06], ["Se", -2.67, 2.61, -2.48], ["Ge", 1.64, 4.11, -1.22], ["Se", 3.05, 2.63, -2.43]]}}}, "notes": {"on all the methods": ["Charges from +1 to −1 were calculated, in a supercell of 48 atoms whose images lie 11.6 Å apart. There, at one mean-value k-point, away from Γ, VASP relaxed 55 defect structures with PBEsol, and then, with r²SCAN+rVV10, the best at each charge that the defect held. A relaxation stops, often at its first step in the second functional, once it is predicted to gain under 4 meV more in the first or 8 meV in the second (16 after its first step), and that gain is counted. One that runs out of steps may have up to 50 meV left. The size correction (after Kumagai and Oba) uses a static permittivity of 9.4 to 10.5 by axis. Of the structures in PBEsol, 36 began from random places, at charges of +1, 0 and −1. Where PBEsol left other forms near the best there, the lowest few were relaxed in r²SCAN+rVV10 too. Last, three in PBEsol began from the best structure of a nearby charge. That stage found no clearly lower state that is counted. Since the first supercell's size can decide between close structures, three more of them, at a charge of +1, were relaxed in r²SCAN+rVV10 in a larger one too. For the charge +1 such a structure lies 0.23 eV (10% of HSE06's gap) below the earlier choice there, and 0.06 eV above it in the first supercell. It takes that one's place in both cells. A structure that was replaced didn't go on to the hybrids, in which it could be the lower.", "Only its likeliest places and some random ones were calculated, so a lower one may have been missed.", "A guest that takes a host atom's site, and leaves that atom between the others, can count as this defect too, but the search often misses such forms. The values aren't compared with those of the two as separate defects, which may cost less.", "Only the nearest neighbours are listed, so longer bonds may be left out.", "Every value leaves out spin–orbit coupling, which in r²SCAN+rVV10 narrows the host's gap by 0.06 eV (4%).", "The host was relaxed with its symmetry kept. On a coarser k-mesh that both codes took, VASP's gap with the supercell's PAW files differs from our DFT code's in HSE06 by +0.000 eV (+0.0%), and in DD-RSH-CAM by −0.019 eV (−0.7%).", "DD-RSH-CAM's share of exact exchange comes from the electronic permittivity in r²SCAN, and wasn't made self-consistent. Fitted to the screening in the random-phase approximation on r²SCAN's bands, its inverse range is 1.19 Å⁻¹.", "The search can still miss a lower structure. In 91 settled defects of a random sample, twelve further random starting structures at each charge that they held lowered the least energy at some Fermi level by over 0.1 eV in 11, in r²SCAN's first supercell. The median of those falls was 0.4 eV (17% of the gap), and the largest 1.9 eV. Counting unstable charges too, 27 of 424 states fell by over 0.1 eV. This record's values include no such further random structures.", "To scale any error here, 0.1 eV is 4.2% of this crystal's gap in HSE06. The tests and other runs of ours that the methods' notes cite mostly used earlier builds of the programs."], "on r²SCAN+rVV10": ["Aligned by the mean electrostatic potential, HSE06's valence-band top lies 0.28 eV below r²SCAN+rVV10's, and its conduction-band bottom 0.29 eV above r²SCAN+rVV10's, whose gap is 1.80 eV with the supercell's settings. Unless it is said below, a deep level stays put while those edges move, so its depth changes by that edge's shift.", "With r²SCAN+rVV10, VASP also relaxed the states that are stable or nearly so in a larger supercell, of 96 atoms whose images lie 15.1 Å apart, and corrected them likewise. That changed their energies by −0.29 eV at +1, 0.00 eV at 0, −0.02 eV at 0 with the hole trapped and +0.01 eV at −1. The results include those changes, while the structures are the first cell's. Any other charge takes the change of the nearest one that was repeated without a trapped carrier, or of that one's earlier structure where the larger cell chose another. Counting from the valence-band top, and with the structures that the larger cell chose, the first cell alone gave (+1/−1) at 0.80 eV. A still larger cell might move (+1/−1) by up to as much again, either way.", "The level (+1/−1) takes more than one electron at once (negative U), and there the charge 0 lies 0.29 eV higher with its hole self-trapped (and its self-interaction taken out).", "At a charge of −1, it has 1 Ge at 1.87 Å. At a charge of +1, it has 1 Ge at 1.84 Å, and one Se atom has moved 1.3 Å away from it, and two Se have formed a bond of 2.38 Å.", "From its element at 0 K, whatever else that would form, it costs 3.01 eV less.", "The following capture's numbers are only for information, and aren't settled, since one of its two states is never stable. At a charge of 0 the defect can capture an electron from the conduction-band bottom, which frees 1.72 eV. The atoms then move, by 5.1 amu^½ Å in mass-weighted distance, and give 0.58 eV to phonons, so the emission peaks at 1.13 eV. That relaxation includes its change of +0.09 eV from the first supercell to the larger one in r²SCAN+rVV10. Of the first supercell's 0.49 eV, 0.07 eV is the correction for the cell's size, mostly for the ions' polarisation beyond it. The motion and its forces are only those within the cell. By the forces that set off that motion, the phonons' mean energy is 20 meV, and so the Huang–Rhys factor is 29. That makes the band 0.25 eV wide at half its height in the cold, and 0.42 eV at 300 K. The two states' parabolas cross 0.55 eV up, which is the classical barrier to capture without light. Any error in HSE06's gap passes into these energies. This capture is at the level (0/−1), 0.66 eV above the valence-band top and 1.72 eV below the conduction-band bottom. That isn't among the levels above, since the state at a charge of 0 misses being stable by 0.29 eV where it comes nearest. In that state the hole traps itself. It is shared by two Se, which close from 3.86 to 3.38 Å and hold 40% and 37% of its orbital.", "With the Fermi level at the valence-band top, the formation energy is 1.69 eV at a charge of 0. By these runs that charge is never stable.", "F₂ is taken as no richer than at 1000 K and 1 bar, and all else is at 0 K. With the Fermi level less than 0.03 eV below the conduction-band bottom its energy is below zero, so it would form until it had pushed the Fermi level back.", "The chemical potentials rest on energies at 0 K in r²SCAN+rVV10, by our DFT code, of the elements, the host and any competing phases, each relaxed within its symmetry and searched for lower magnetic states in small cells. Those phases were picked from lists of known and predicted crystals by earlier calculations and learned potentials' estimates, so one may have been missed. Unmeasured cells that seem to be only the host with a little of the guest weren't counted."], "on HSE06": ["Our DFT code then relaxed the perfect cell and four of the defect's structures in HSE06, on the same lattice but without dispersion forces. The perfect cell's atoms moved by up to 0.03 Å, which gained 0.05 eV, and the defect's structures were given the same moves beforehand. The valence-band top and the gap of 2.44 eV are HSE06's by our DFT code for the crystal's own cell, whose atoms were relaxed likewise, but on a k-mesh and with its symmetry kept. That widened the gap by 0.07 eV.", "At each structure's end our DFT code searched for a lower electronic state, with the net spin free. The atoms were held in that search, so it can miss a state that is lower only once they have moved. For the states that count it found none more than 0.03 eV lower.", "With r²SCAN+rVV10, VASP also relaxed the states that are stable or nearly so in a larger supercell, of 96 atoms whose images lie 15.1 Å apart, and corrected them likewise. That changed their energies by −0.29 eV at +1, −0.02 eV at 0 and +0.01 eV at −1. HSE06 wasn't run in that cell, and its energies at those charges are given the same changes. A still larger cell might move a level by up to as much again, either way. Any other charge takes the change of the nearest one that was repeated without a trapped carrier, or of that one's earlier structure where the larger cell chose another. Where its own hole is spread and not trapped, that state takes the change of the one without it.", "As the Fermi level rises through the gap, the defect's charge goes from +1 to −1. (+1/−1) lies 1.07 eV above the valence-band top and 1.37 eV below the conduction-band bottom. It takes more than one electron at once (negative U), and there the charge 0 lies 0.33 eV higher.", "Counting from the valence-band top, the study from r²SCAN+rVV10's energies, in HSE06's gap of 2.38 eV on r²SCAN's structure, has (+1/−1) at 0.95 eV.", "At a charge of −1, it has 1 Ge at 1.85 Å. At a charge of +1, it has 1 Ge at 1.79 Å, and one Se atom has moved 1.3 Å away from it, and two Se have formed a bond of 2.36 Å.", "The defect's own relaxation in HSE06 gained 0.07 eV at +1, 0.05 eV at 0 and 0.03 eV at −1.", "The following capture's numbers are only for information, and aren't settled, since one of its two states isn't counted as stable. At a charge of 0 the defect can capture an electron from the conduction-band bottom, which frees 1.70 eV. The atoms then rearrange, by 15.6 amu^½ Å in mass-weighted distance, and give 1.09 eV to phonons, so the emission peaks at 0.61 eV. An atom moves by 1.5 Å or more, even to the nearest copy of the final structure. Any error in HSE06's gap passes into these energies. So this capture's relaxation probably includes a step from one well to another, which one pair of parabolas doesn't describe, and no phonon energy, Huang–Rhys factor, barrier or width is given. This capture is at the level (0/−1), 0.75 eV above the valence-band top and 1.70 eV below the conduction-band bottom. That isn't among the levels above, since the state at a charge of 0 misses being stable by 0.33 eV where it comes nearest. In that state, with one unpaired electron and 52% of the atoms' spin on one Se, it has 1 Ge at 1.77 Å, and one Se atom has moved 1.2 Å away from it, and two Se have formed a bond of 2.79 Å.", "HSE06 often makes so wide a gap too narrow, by a few tenths of an eV or, in the widest, by over 2 eV, so levels may lie further from one edge or both than is given, and one just inside the true gap may be missed."], "on DD-RSH-CAM": ["Our DFT code then relaxed the perfect cell and four of the defect's structures in DD-RSH-CAM, on the same lattice but without dispersion forces. The perfect cell's atoms moved by up to 0.02 Å, which gained 0.07 eV, and the defect's structures were given the same moves beforehand. The valence-band top and the gap of 2.85 eV are DD-RSH-CAM's by our DFT code for the crystal's own cell, whose atoms were relaxed likewise, but on a k-mesh and with its symmetry kept. That widened the gap by 0.09 eV. DD-RSH-CAM's share of exact exchange falls from 100% at short range to 14% at long range, which is the inverse of the crystal's electronic permittivity, and is half way between at 0.4 Å.", "At each structure's end our DFT code searched for a lower electronic state, with the net spin free. The atoms were held in that search, so it can miss a state that is lower only once they have moved. For the states that count it found none more than 0.03 eV lower.", "With r²SCAN+rVV10, VASP also relaxed the states that are stable or nearly so in a larger supercell, of 96 atoms whose images lie 15.1 Å apart, and corrected them likewise. That changed their energies by −0.29 eV at +1, −0.02 eV at 0 and +0.01 eV at −1. DD-RSH-CAM wasn't run in that cell, and its energies at those charges are given the same changes. A still larger cell might move a level by up to as much again, either way. Any other charge takes the change of the nearest one that was repeated without a trapped carrier, or of that one's earlier structure where the larger cell chose another. Where its own hole is spread and not trapped, that state takes the change of the one without it.", "As the Fermi level rises through the gap, the defect's charge goes from +1 to −1. (+1/−1) lies 1.27 eV above the valence-band top and 1.58 eV below the conduction-band bottom. It takes more than one electron at once (negative U), and there the charge 0 lies 0.34 eV higher.", "Counting from the valence-band top, the study from r²SCAN+rVV10's energies, in HSE06's gap of 2.4 eV, has (+1/−1) at 0.95 eV. That puts (+1/−1) 1.42 eV below HSE06's conduction-band bottom.", "At a charge of −1, it has 1 Ge at 1.82 Å. At a charge of +1, it has 1 Ge at 1.74 Å, and one Se atom has moved 1.3 Å away from it, and two Se have formed a bond of 2.34 Å.", "The defect's own relaxation in DD-RSH-CAM gained 0.11 eV at +1, 0.08 eV at 0 and 0.05 eV at −1.", "The following capture's numbers are only for information, and aren't settled, since one of its two states isn't counted as stable. At a charge of 0 the defect can capture an electron from the conduction-band bottom, which frees 1.92 eV. The atoms then rearrange, by 15.6 amu^½ Å in mass-weighted distance, and give 1.11 eV to phonons, so the emission peaks at 0.81 eV. Of that relaxation, 0.02 eV is the correction for the cell's size, mostly for the ions' polarisation beyond it. The motion and its forces are only those within the cell. An atom moves by 1.5 Å or more, even to the nearest copy of the final structure. Any error in DD-RSH-CAM's gap passes into these energies. So this capture's relaxation probably includes a step from one well to another, which one pair of parabolas doesn't describe, and no phonon energy, Huang–Rhys factor, barrier or width is given. This capture is at the level (0/−1), 0.93 eV above the valence-band top and 1.92 eV below the conduction-band bottom. That isn't among the levels above, since the state at a charge of 0 misses being stable by 0.34 eV where it comes nearest. In that state, with one unpaired electron and 55% of the atoms' spin on one Se, it has 1 Ge at 1.72 Å, and one Se atom has moved 1.2 Å away from it, and two Se have formed a bond of 2.83 Å."]}, "run_times": ["HSE06 single point, with a search for lower states, in our DFT code, 2 runs (48 to 49 atoms): 169 to 1,280 s each on 8 vCPUs (AMD EPYC, Intel Xeon).", "HSE06 relaxation, with a search for lower states, in our DFT code, 6 runs (48 to 49 atoms): 258 to 2,241 s each on 8 vCPUs (AMD EPYC, Intel Xeon).", "HSE06 band edges of the host in our DFT code, 2 runs (6 atoms): 30 to 36 s each on 16 vCPUs (AMD EPYC).", "HSE06 relaxation of the host's own cell in our DFT code (6 atoms): 11 s on 8 vCPUs (AMD EPYC).", "DD-RSH-CAM single point, with a search for lower states, in our DFT code, 2 runs (48 to 49 atoms): 254 to 619 s each on 8 vCPUs (AMD EPYC).", "DD-RSH-CAM relaxation, with a search for lower states, in our DFT code, 6 runs (48 to 49 atoms): 539 to 3,584 s each on 8 vCPUs (AMD EPYC, Intel Xeon).", "DD-RSH-CAM band edges of the host in our DFT code, 2 runs (6 atoms): 42 to 52 s each on 16 vCPUs (AMD EPYC, Intel Xeon).", "DD-RSH-CAM relaxation of the host's own cell in our DFT code (6 atoms): 17 s on 8 vCPUs (AMD EPYC).", "HSE06 single point of a reference in our DFT code (2 atoms): 5 s on 8 vCPUs (AMD EPYC).", "r²SCAN+rVV10 single point, with a search for lower states, in our DFT code, 3 runs (48 to 49 atoms): 83 to 103 s each on 8 vCPUs (AMD EPYC, Intel Xeon).", "r²SCAN+rVV10 single point of a reference in our DFT code (2 atoms): 4 s on 8 vCPUs (AMD EPYC).", "G₀W₀ of the host in our DFT code (6 atoms): 13 s on 16 vCPUs (AMD EPYC).", "G₀W₀ of a doped supercell in our DFT code, 2 runs (49 atoms): 112 to 113 s each on 16 vCPUs (AMD EPYC)."]}